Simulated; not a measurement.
{"material": "amorphous Ta₀.₉Al₀.₁O₂.₄ on monolayer WSe₂", "family": "amorphous insulators on monolayer channels", "design": {"channel": "WSe2", "host": "Ta", "guest": "Al", "share": 0.1, "nitrogen": 0}, "what": "one periodic stack of amorphous Ta₀.₉Al₀.₁O₂.₄ and monolayer WSe₂, with two interfaces", "formula": "Al3Ta31W12H8O86Se24", "method": "A stack is periodic, with one perfect trigonal prismatic sheet of 12 formula units between the two faces of a film of the insulator. The film was melted and quenched alone by the learned potential PET-MAD, with every mass set to 25 u, and four hydrogens on each face, which extra anions balance (two H₂O in an oxide). Restraints kept it within 21 Å, the anions apart, and each hydrogen on an anion near its face. That potential, with D3's dispersion, laid the sheet on the film and set the stack's height. Then r²SCAN+rVV10 relaxed its atoms for up to about eight steps at Γ, and r²SCAN at one other k-point lined up the sheet and the film's middle by the potentials at their atoms. The insulator's edges are medians over 6 cells of the glass alone, which PET-MAD quenched and r²SCAN relaxed. They are from PBE0 with 1/ε∞ of exact exchange, in one snapshot of PET-MAD's zero-point and 300 K vibrations. The sheet is cut from the 2H crystal, as r²SCAN+rVV10 relaxes that. Its edges are the free sheet's in HSE06, each moved as spin–orbit coupling moves r²SCAN's. The code is our DFT code, but for the crystal, the spin–orbit shifts and the glass's ε∞, which are VASP's.", "check_against_measurements": {"summary": "This method failed its check, against 20 barriers for holes by photoemission on MoS₂ and WS₂ of one or more layers. A change of insulator was 1.31 eV off (root mean square), where 0.5 was allowed and predicting no change gives 1.28. The values were 1.0 eV off, and the worst, one each of TiO₂ and ZnO, 2.5 eV. Three changes of channel on silica were 0.95 eV off, against 0.57. Six conduction edges by internal photoemission were from 0.4 eV too low to 1.4 eV too high. These figures are from before hydrogen was tethered to the anions in the melt. The channel's gap, which the barrier for electrons subtracts, is unchecked, as are the density, the permittivity and the bonds.", "properties": {}}, "caveats": ["The barriers rest on the dipoles of the film's faces, which the potential and the assumed amount of hydrogen set, and the standard errors leave that out. The potential feels no long-range field, and nothing keeps a film unpolarised. So a stack's barriers are for the film's middle, between faces whose own can differ by 2 eV. An insulator that is grown on a sheet may meet it quite differently, and its screening of the sheet's gap isn't included.", "A stack has a gap if r²SCAN gives it over 0.3 eV at its one k-point. The others are averaged in, and the mean is unsound if they are the majority.", "By our own rule, a cell is partly crystallised if its cations' strongest Bragg peak is over half a perfect crystal's. Glassy ones have 0.15 to 0.4 of it, and some lie between.", "The hybrid's gaps of these glasses can miss those of real films by about 2 eV either way. Silica's is 9.9 eV against a measured 8.9 (Afanas'ev and Stesmans, 2000).", "The quick quench leaves defects in some films, such as molecules of water, or silicon with under four anions."], "this_stack": {"electron_barrier_ev": 0.378, "hole_barrier_ev": 3.608, "r2scan_gap_at_one_k_point_ev": 1.655}, "mean_of_all_stacks": {"electron_barrier_ev": 0.254, "hole_barrier_ev": 3.731, "percent_with_a_gap": 100.0}, "partly_crystallised": false, "strongest_bragg_peak_of_the_cations": 0.18, "closest_pair_across_without_hydrogen": {"atoms": "Se–O", "angstrom": 2.87}, "hydrogens_on_no_anion": 0, "oxygens_with_two_or_more_hydrogens": 0, "quench_ps": 13.8, "structure_from_learned_potential": {"lattice_angstrom": [[11.424, 0.0, 0.0], [-5.712, 9.894, 0.0], [0.0, 0.0, 26.181]], "sites_fractional": [["W", 0.1485, 0.6286, 0.0593], ["Se", 0.8159, 0.2961, 0.9952], ["Se", 0.8154, 0.2943, 0.1221], ["W", 0.3141, 0.9611, 0.0597], ["Se", 0.9812, 0.6288, 0.9962], ["Se", 0.9809, 0.6272, 0.1226], ["W", 0.1489, 0.1293, 0.0597], ["Se", 0.8155, 0.7938, 0.9969], ["Se", 0.8137, 0.7952, 0.123], ["W", 0.3138, 0.4602, 0.0584], ["Se", 0.9825, 0.128, 0.9956], ["Se", 0.9816, 0.1293, 0.1229], ["W", 0.4811, 0.7948, 0.0589], ["Se", 0.1482, 0.4623, 0.9951], ["Se", 0.1488, 0.4617, 0.1225], ["W", 0.4814, 0.2951, 0.0593], ["Se", 0.1482, 0.9623, 0.9965], ["Se", 0.1487, 0.9626, 0.1235], ["W", 0.6472, 0.6272, 0.0596], ["Se", 0.3151, 0.2938, 0.9953], ["Se", 0.3158, 0.2962, 0.123], ["W", 0.8156, 0.9626, 0.0593], ["Se", 0.482, 0.628, 0.9954], ["Se", 0.4793, 0.6263, 0.1216], ["W", 0.6493, 0.1291, 0.0586], ["Se", 0.3143, 0.7954, 0.9956], ["Se", 0.3157, 0.7948, 0.1231], ["W", 0.8146, 0.4611, 0.0593], ["Se", 0.4805, 0.1272, 0.9964], ["Se", 0.4827, 0.1288, 0.1226], ["W", 0.9823, 0.7956, 0.0599], ["Se", 0.6483, 0.4617, 0.9959], ["Se", 0.6479, 0.4611, 0.123], ["W", 0.9825, 0.2954, 0.0588], ["Se", 0.6488, 0.9613, 0.9954], ["Se", 0.6482, 0.9628, 0.1217], ["Ta", 0.8995, 0.1901, 0.6597], ["Ta", 0.9794, 0.8256, 0.7062], ["Ta", 0.6008, 0.4691, 0.6311], ["O", 0.0465, 0.9296, 0.4429], ["O", 0.7084, 0.0926, 0.5319], ["Ta", 0.7034, 0.6137, 0.4102], ["O", 0.5691, 0.7909, 0.2081], ["O", 0.2261, 0.7773, 0.309], ["O", 0.6641, 0.8436, 0.5807], ["O", 0.6733, 0.275, 0.3385], ["O", 0.5064, 0.8302, 0.4934], ["O", 0.823, 0.6642, 0.8265], ["O", 0.0126, 0.378, 0.3845], ["O", 0.0103, 0.2644, 0.7165], ["O", 0.802, 0.931, 0.4897], ["O", 0.3083, 0.7865, 0.6315], ["O", 0.3986, 0.628, 0.7966], ["O", 0.0274, 0.5076, 0.7076], ["O", 0.8592, 0.6557, 0.4549], ["Ta", 0.5765, 0.7674, 0.2738], ["O", 0.9567, 0.5177, 0.32], ["O", 0.6223, 0.1425, 0.4406], ["O", 0.7728, 0.4984, 0.6149], ["Ta", 0.9007, 0.946, 0.3405], ["Ta", 0.9827, 0.3883, 0.7628], ["O", 0.9312, 0.3477, 0.5152], ["O", 0.8413, 0.317, 0.6505], ["O", 0.0444, 0.7733, 0.5341], ["Ta", 0.6596, 0.0572, 0.7901], ["O", 0.6913, 0.915, 0.8082], ["O", 0.8073, 0.3799, 0.4392], ["O", 0.4063, 0.3645, 0.8287], ["O", 0.3211, 0.2776, 0.5232], ["O", 0.7687, 0.8879, 0.2904], ["Ta", 0.7343, 0.2448, 0.4953], ["O", 0.8889, 0.4676, 0.7944], ["Al", 0.3744, 0.8426, 0.3486], ["O", 0.5474, 0.1033, 0.8253], ["Ta", 0.4988, 0.5505, 0.8141], ["Ta", 0.7678, 0.5286, 0.7764], ["O", 0.474, 0.5811, 0.2849], ["Ta", 0.018, 0.7138, 0.3075], ["Ta", 0.4524, 0.2176, 0.8187], ["Ta", 0.3216, 0.1338, 0.6815], ["O", 0.0159, 0.8807, 0.3238], ["Ta", 0.139, 0.8696, 0.8314], ["O", 0.7932, 0.3763, 0.237], ["O", 0.0592, 0.7872, 0.7664], ["O", 0.3934, 0.0207, 0.6799], ["O", 0.5742, 0.0092, 0.7295], ["O", 0.828, 0.2123, 0.7851], ["Ta", 0.5253, 0.183, 0.3847], ["O", 0.6287, 0.3085, 0.5276], ["O", 0.4907, 0.8489, 0.3043], ["Ta", 0.9443, 0.5022, 0.3986], ["O", 0.5887, 0.5328, 0.4704], ["O", 0.0807, 0.8003, 0.8921], ["O", 0.2516, 0.5455, 0.4784], ["Ta", 0.1678, 0.7968, 0.591], ["O", 0.8402, 0.6362, 0.2808], ["O", 0.5472, 0.5248, 0.3706], ["O", 0.1808, 0.4044, 0.563], ["O", 0.0604, 0.0801, 0.5345], ["O", 0.2414, 0.7541, 0.8375], ["O", 0.3547, 0.7357, 0.3984], ["O", 0.8633, 0.8311, 0.6535], ["Ta", 0.6908, 0.8198, 0.6469], ["O", 0.3577, 0.1861, 0.7491], ["O", 0.2934, 0.3027, 0.263], ["O", 0.0846, 0.7487, 0.2374], ["O", 0.8372, 0.9199, 0.8898], ["O", 0.4202, 0.0066, 0.3664], ["O", 0.2914, 0.0443, 0.8358], ["O", 0.1291, 0.9954, 0.6959], ["O", 0.5064, 0.266, 0.8886], ["O", 0.7794, 0.7919, 0.3847], ["O", 0.8578, 0.8436, 0.7539], ["O", 0.529, 0.7937, 0.6798], ["Ta", 0.3323, 0.7383, 0.4687], ["O", 0.001, 0.1894, 0.6078], ["O", 0.2478, 0.8477, 0.4605], ["O", 0.251, 0.2196, 0.6321], ["Ta", 0.744, 0.4389, 0.2959], ["O", 0.7731, 0.0099, 0.671], ["Ta", 0.5031, 0.3625, 0.5012], ["O", 0.0525, 0.5826, 0.4615], ["Ta", 0.4102, 0.8607, 0.69], ["O", 0.1363, 0.4793, 0.8005], ["O", 0.5794, 0.4152, 0.2772], ["O", 0.6235, 0.681, 0.8581], ["Al", 0.6642, 0.9232, 0.5224], ["O", 0.8385, 0.5882, 0.7101], ["O", 0.4963, 0.304, 0.6636], ["Ta", 0.0525, 0.768, 0.4628], ["O", 0.6211, 0.3505, 0.7856], ["O", 0.6093, 0.6237, 0.6572], ["Ta", 0.0791, 0.2585, 0.3795], ["O", 0.0445, 0.7066, 0.3842], ["Ta", 0.4194, 0.4002, 0.3161], ["O", 0.0095, 0.9482, 0.8315], ["O", 0.0363, 0.5409, 0.5933], ["O", 0.5286, 0.4596, 0.5695], ["O", 0.2921, 0.7548, 0.7396], ["O", 0.6127, 0.5708, 0.7619], ["O", 0.0249, 0.1362, 0.3203], ["Ta", 0.1797, 0.2385, 0.5713], ["O", 0.4747, 0.2577, 0.4435], ["Ta", 0.9294, 0.5201, 0.6494], ["O", 0.4255, 0.2518, 0.3484], ["O", 0.9098, 0.0589, 0.4002], ["O", 0.2556, 0.3638, 0.3587], ["O", 0.2418, 0.974, 0.597], ["Al", 0.2615, 0.6506, 0.7918], ["O", 0.2286, 0.7004, 0.5392], ["Ta", 0.1076, 0.4986, 0.5268], ["Ta", 0.7975, 0.8243, 0.825], ["O", 0.103, 0.225, 0.4486], ["O", 0.0387, 0.7303, 0.6506], ["Ta", 0.9785, 0.0344, 0.469], ["O", 0.777, 0.5213, 0.3716], ["H", 0.2524, 0.7856, 0.2734], ["H", 0.1982, 0.241, 0.2679], ["H", 0.0161, 0.7234, 0.2116], ["H", 0.8784, 0.379, 0.235], ["H", 0.7579, 0.9021, 0.909], ["H", 0.2188, 0.7232, 0.8723], ["H", 0.0202, 0.991, 0.8646], ["H", 0.5345, 0.2117, 0.9073]]}, "structure_after_r2scan": {"lattice_angstrom": [[11.424, 0.0, 0.0], [-5.712, 9.894, 0.0], [0.0, 0.0, 26.181]], "sites_fractional": [["W", 0.1759, 0.6184, 0.0562], ["Se", 0.8426, 0.286, 0.9922], ["Se", 0.8432, 0.2854, 0.1202], ["W", 0.3413, 0.951, 0.0569], ["Se", 0.0088, 0.6188, 0.9927], ["Se", 0.0091, 0.618, 0.1198], ["W", 0.1763, 0.119, 0.0568], ["Se", 0.8431, 0.7843, 0.9927], ["Se", 0.8418, 0.785, 0.1205], ["W", 0.3418, 0.4509, 0.0558], ["Se", 0.0098, 0.1187, 0.9927], ["Se", 0.0085, 0.1186, 0.1202], ["W", 0.509, 0.7849, 0.0562], ["Se", 0.1752, 0.4518, 0.9922], ["Se", 0.176, 0.4516, 0.1199], ["W", 0.509, 0.2862, 0.0565], ["Se", 0.1763, 0.953, 0.9931], ["Se", 0.1756, 0.9522, 0.1208], ["W", 0.6757, 0.6183, 0.0563], ["Se", 0.3419, 0.2843, 0.9924], ["Se", 0.3427, 0.2861, 0.1204], ["W", 0.8426, 0.9516, 0.0562], ["Se", 0.509, 0.6181, 0.9921], ["Se", 0.5077, 0.6169, 0.1194], ["W", 0.6773, 0.1192, 0.0563], ["Se", 0.3418, 0.7852, 0.9926], ["Se", 0.3429, 0.7846, 0.1203], ["W", 0.8417, 0.4517, 0.0564], ["Se", 0.5089, 0.1176, 0.9939], ["Se", 0.5098, 0.119, 0.1202], ["W", 0.0095, 0.7859, 0.0565], ["Se", 0.6758, 0.4523, 0.9926], ["Se", 0.6753, 0.4523, 0.1205], ["W", 0.009, 0.2854, 0.0562], ["Se", 0.6758, 0.9516, 0.9925], ["Se", 0.6761, 0.9522, 0.1197], ["Ta", 0.9021, 0.1974, 0.665], ["Ta", 0.9762, 0.8294, 0.7043], ["Ta", 0.5997, 0.4751, 0.6346], ["O", 0.04, 0.931, 0.4463], ["O", 0.6993, 0.0912, 0.5327], ["Ta", 0.6906, 0.6132, 0.4125], ["O", 0.557, 0.7806, 0.2089], ["O", 0.2125, 0.7807, 0.3086], ["O", 0.6546, 0.8512, 0.5846], ["O", 0.6635, 0.2756, 0.3392], ["O", 0.4986, 0.8267, 0.4938], ["O", 0.8167, 0.671, 0.8251], ["O", 0.9925, 0.3771, 0.3874], ["O", 0.0214, 0.2799, 0.7186], ["O", 0.7926, 0.9262, 0.4934], ["O", 0.3022, 0.7857, 0.6328], ["O", 0.3938, 0.6342, 0.7981], ["O", 0.0297, 0.5225, 0.7078], ["O", 0.8541, 0.6477, 0.4528], ["Ta", 0.562, 0.7651, 0.2746], ["O", 0.9385, 0.5173, 0.3213], ["O", 0.616, 0.1402, 0.4406], ["O", 0.7674, 0.4972, 0.6143], ["Ta", 0.8867, 0.9467, 0.3427], ["Ta", 0.9841, 0.403, 0.7625], ["O", 0.9236, 0.3455, 0.5136], ["O", 0.8393, 0.3216, 0.6563], ["O", 0.0305, 0.7615, 0.5343], ["Ta", 0.6564, 0.0674, 0.7863], ["O", 0.6932, 0.9283, 0.8045], ["O", 0.7888, 0.3838, 0.4418], ["O", 0.4105, 0.3723, 0.8333], ["O", 0.3141, 0.2749, 0.5243], ["O", 0.7531, 0.8873, 0.2937], ["Ta", 0.7246, 0.243, 0.4958], ["O", 0.887, 0.4791, 0.7939], ["Al", 0.3633, 0.8459, 0.3465], ["O", 0.5424, 0.106, 0.8238], ["Ta", 0.4942, 0.5573, 0.8163], ["Ta", 0.7615, 0.534, 0.776], ["O", 0.4553, 0.5793, 0.2897], ["Ta", 0.0034, 0.7146, 0.3076], ["Ta", 0.4509, 0.2225, 0.8238], ["Ta", 0.3192, 0.1446, 0.6859], ["O", 0.0002, 0.88, 0.3251], ["Ta", 0.1333, 0.8786, 0.83], ["O", 0.7636, 0.3709, 0.2348], ["O", 0.0544, 0.7917, 0.7647], ["O", 0.3795, 0.0245, 0.6777], ["O", 0.5701, 0.0247, 0.7256], ["O", 0.821, 0.2243, 0.7784], ["Ta", 0.5181, 0.1846, 0.3856], ["O", 0.6193, 0.3021, 0.5311], ["O", 0.4766, 0.852, 0.3013], ["Ta", 0.926, 0.5047, 0.4001], ["O", 0.5881, 0.5342, 0.4756], ["O", 0.0618, 0.8061, 0.8883], ["O", 0.244, 0.5438, 0.4757], ["Ta", 0.1638, 0.7922, 0.5889], ["O", 0.8267, 0.6353, 0.2802], ["O", 0.5298, 0.5284, 0.3767], ["O", 0.1759, 0.4034, 0.5606], ["O", 0.0504, 0.0785, 0.5383], ["O", 0.2373, 0.7654, 0.8393], ["O", 0.3509, 0.7417, 0.3967], ["O", 0.8604, 0.8338, 0.6512], ["Ta", 0.6891, 0.8273, 0.6498], ["O", 0.3502, 0.1873, 0.7536], ["O", 0.2755, 0.2978, 0.27], ["O", 0.0694, 0.7524, 0.2377], ["O", 0.8443, 0.9298, 0.8866], ["O", 0.4106, 0.0087, 0.3666], ["O", 0.2869, 0.0525, 0.8402], ["O", 0.1234, 0.0011, 0.6953], ["O", 0.5132, 0.2675, 0.8917], ["O", 0.7698, 0.7931, 0.3884], ["O", 0.8495, 0.8429, 0.7506], ["O", 0.5268, 0.8022, 0.6833], ["Ta", 0.326, 0.7364, 0.4668], ["O", 0.0024, 0.2005, 0.612], ["O", 0.2393, 0.8446, 0.4608], ["O", 0.2492, 0.2219, 0.6329], ["Ta", 0.7318, 0.4383, 0.2951], ["O", 0.7783, 0.0154, 0.6765], ["Ta", 0.4983, 0.3613, 0.5043], ["O", 0.0448, 0.5813, 0.4613], ["Ta", 0.406, 0.8678, 0.6902], ["O", 0.1332, 0.4922, 0.8026], ["O", 0.5654, 0.4198, 0.2831], ["O", 0.6232, 0.6951, 0.8569], ["Al", 0.6545, 0.922, 0.5244], ["O", 0.8275, 0.5874, 0.7082], ["O", 0.4938, 0.3143, 0.6697], ["Ta", 0.0453, 0.7677, 0.4634], ["O", 0.6168, 0.3566, 0.7872], ["O", 0.606, 0.6307, 0.6582], ["Ta", 0.0626, 0.2601, 0.3838], ["O", 0.0347, 0.7073, 0.3843], ["Ta", 0.4045, 0.4024, 0.3205], ["O", 0.0082, 0.9626, 0.8241], ["O", 0.0289, 0.5363, 0.5925], ["O", 0.5193, 0.4539, 0.574], ["O", 0.2934, 0.7689, 0.7421], ["O", 0.6027, 0.5736, 0.7628], ["O", 0.0103, 0.1379, 0.3244], ["Ta", 0.1739, 0.2382, 0.5723], ["O", 0.4727, 0.2599, 0.4463], ["Ta", 0.9251, 0.5228, 0.6486], ["O", 0.4174, 0.2565, 0.3531], ["O", 0.8993, 0.0581, 0.4042], ["O", 0.2407, 0.3636, 0.3647], ["O", 0.241, 0.9676, 0.5871], ["Al", 0.2602, 0.6626, 0.7943], ["O", 0.2236, 0.6962, 0.5385], ["Ta", 0.1001, 0.4953, 0.5247], ["Ta", 0.7937, 0.8333, 0.8227], ["O", 0.0855, 0.2262, 0.4538], ["O", 0.0342, 0.7322, 0.6493], ["Ta", 0.9681, 0.0333, 0.4721], ["O", 0.7587, 0.5213, 0.3713], ["H", 0.2353, 0.7901, 0.2725], ["H", 0.1808, 0.2311, 0.2734], ["H", 0.0001, 0.7288, 0.2122], ["H", 0.8283, 0.3567, 0.2163], ["H", 0.7716, 0.9091, 0.9105], ["H", 0.2164, 0.7373, 0.8746], ["H", 0.0215, 0.0121, 0.8558], ["H", 0.527, 0.2071, 0.9138]]}, "definitions": "The barrier for holes is the channel's valence edge less the insulator's, and that for electrons is the insulator's conduction edge less the channel's. By our own rule, the glass's valence edge passes over one filled level for every 20 anions, which in oxides usually puts it 0.2 to 0.7 eV under the highest, and with nitrogen can put it further. Its conduction edge passes over up to as many empty levels that are spread over fewer than ten atoms.", "run_times": ["r²SCAN and HSE06 on the channel in our DFT code, 2 runs (3 to 12 atoms): 24 to 45 s each on 16 vCPUs (AMD EPYC, Intel Xeon).", "melt, quench and vibrations of the glass with PET-MAD, 6 runs (102 atoms): 797 to 1,451 s each on 4 vCPUs (AMD EPYC, Intel Xeon).", "r²SCAN relaxation of the glass in our DFT code, 6 runs (102 atoms): 92 to 294 s each on 16 vCPUs (AMD EPYC).", "levels of the glass in our DFT code, once with HSE06 and twice with dielectric-dependent PBE0, 6 runs (102 atoms): 207 to 438 s each on 16 vCPUs (AMD EPYC, Intel Xeon).", "melt and quench of the film with PET-MAD, 16 runs (128 atoms): 969 to 3,145 s each on 4 vCPUs (AMD EPYC, Intel Xeon).", "relaxation of the sheet on the film with PET-MAD and D3, 16 runs (164 atoms): 273 to 1,157 s each on 4 vCPUs (AMD EPYC, Intel Xeon).", "r²SCAN+rVV10 relaxation of the stack in our DFT code, 16 runs (164 atoms): 77 to 345 s each on 16 vCPUs (AMD EPYC, Intel Xeon)."]}